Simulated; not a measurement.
{"formula": "Cd2TeSe", "space_group": "P3m1", "property": "vacancy", "of": {"defect": "Se vacancy", "charge": 0}, "method": {"name": "r²SCAN+rVV10 supercell, relaxed in a fixed cell", "program": "dft", "known_error": "In 25 pure metals the vacancy's energy was 0.3 eV from the measured one on average and up to 1.1 eV off, and five vacancies other than O's in compounds with a gap were 0.2 to 1.1 eV too low; no alloy or metallic compound was checked, and of magnetic compounds only two oxides, whose O vacancies were 0.3 and 0.9 eV too high."}, "notes": ["It is in a supercell of 72 atoms that repeats every 13.4 Å.", "In the compound the chemical potential of Se is at most its element's, and wherever it is lower, the vacancy costs less by as much.", "Only the neutral defect was calculated, though in a crystal with a gap a charged one may cost less.", "The values leave out spin–orbit coupling.", "The remaining notes are on the crystal's structure and ground state.", "Without spin–orbit coupling, a narrow gap in r²SCAN+rVV10 of a compound of Sb, Te, Hg or Tl can be too wide as well as too narrow.", "With spin–orbit coupling a gap in r²SCAN+rVV10 is usually too narrow, so it needn't be nearer the real one than the gap without."], "caution": "The crystal's structure or ground state is in some doubt; see the notes after the results.", "structure": {"cell": {"a": 4.459, "c": 7.303}, "sites": [["Cd", "1a", 0, 0, 0], ["Cd", "1b", "1/3", "2/3", 0.4678], ["Te", "1a", 0, 0, 0.613], ["Se", "1b", "1/3", "2/3", 0.1059]], "relaxed_in": "r²SCAN+rVV10", "starting_structure": "a calculated one from the Materials Project"}, "values": {"formation_energy_with_its_atom_put_in_its_element_eV": 3.0, "the_same_with_no_atom_moved_eV": 3.87, "element_as": "trigonal Se (space group P3_121)", "change_of_net_moment_muB": 0.0}, "ground_state": {"method": "r²SCAN+rVV10", "program": "dft", "energy_above_hull_meV_per_atom": 21, "magnetic_order": "none"}, "notes_on_the_results": {"notes": ["Relaxing moves the nearest atoms: 4 Cd by between 0.81 Å inwards and 0.78 Å outwards. The distances that shorten by 0.4 Å or more, to under 3.6 Å, are 2 Cd–Cd from 4.28 to 3.01 Å and 1 Cd–Cd from 4.46 to 3.55 Å.", "The crystal's gap in r²SCAN+rVV10 is 0.64 eV, and the vacancy leaves no level deep in it, and no free electrons or holes. Its filled levels lie in the valence band or near it, so any electrons that it frees lie that low, which doesn't rule out a deep donor.", "A learned potential (PET-OMat) gave DFT its first guess. It also pushed the atoms around this vacancy to look for other minima, and the lowest that it reached in that way led DFT to the form that counts. Such a search can miss a still lower one. Also relaxed: the same site from its first guess, 0.19 eV higher (its largest move is Cd's 1.11 Å and its shortest new contact is Cd–Cd at 3.29 Å).", "The remaining notes are on the crystal's structure and ground state.", "Another structure of this formula, one from the Materials Project in space group P-4m2, lies 6 meV per atom below the crystal."]}, "run_times": {"this_property": ["The learned potential PET-OMat, relaxations of a supercell with a vacancy (71 atoms, 1 defect position): 40 s on 16 vCPUs (Intel Xeon).", "r²SCAN+rVV10 relaxation in a fixed cell, 4 runs (9 k-points): from 82 s (71 atoms, 5 steps) to 4.7 min (72 atoms, 5 steps) on 16 vCPUs (Intel Xeon), summing to 12 min.", "r²SCAN+rVV10 single point, 8 runs (71 atoms): from 65 s (9 k-points) to 4.1 min (18 k-points) on 16 vCPUs (Intel Xeon), summing to 21 min.", "r²SCAN+rVV10 single point, 2 runs (4 atoms): 14 s (162 k-points) and 46 s (324 k-points) on 4 vCPUs (Intel Xeon).", "Together these used 9.1 vCPU-hours.", "Its runs, timed or not, include those on the perfect crystal, but not any shared ones behind its element's energy."]}}